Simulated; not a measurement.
{"title": "Electromigration: the electrons' wind on dissolved Nb as it jumps into a vacancy of Al", "method": "Plane-wave PAW DFT, at 570 eV with a Fermi–Dirac smearing of 0.1 eV and no spin–orbit coupling, in a cell of 64 sites at the cold lattice. r²SCAN relaxed this named jump's ends, from shaken starts, and its path, by a nudged elastic band of five images, and searched its start and top for lower electronic states. Other routes through the crystal weren't searched here. On a spline through that band, and with no further relaxation, 11 images (half of them by symmetry) gave self-consistent Hamiltonians on 5×5×5 k-points, which the program projected on s, p and d orbitals on 2×2×2. The highest energy is that of a parabola through the top three. The wind is from our own script, and not from that program. It sets each Hamiltonian into the infinite crystal, solves for the scattered waves at the Fermi level (broadened by 0.06 eV) to all orders, fills them as a current would with one relaxation time for all, and sums their work on the atom and its yielding neighbours. Between images it interpolates the Hamiltonians by a cubic, and takes more points of that wherever the force peaks. PBEsol, RPBE and LAK take the same path, scaled to each one's own volume of the crystal, and start from the same spin state. This is a jump in the bulk, whereas atoms in a thin line mostly move along its boundaries and faces. LAK's energies aren't given.", "our tests": "From cells of 64 sites to ones of 108 or 125, r²SCAN's K changed by 1 to 11% for the own atoms of Al, Cu and Mo, by 9 µΩ·cm (over half of a value near zero) for Rh's, and by 40% for Ni in NiAl. From about 100 sites to twice as many, it changed by 7% for that jump and by 4% for one of Al in CuAl2. Twice as many images changed it by 2% or less for Mn in Cu and Nb in Al3Nb, by 3 and 12 µΩ·cm (17% and nearly all, of values near zero) for Ir in IrAl and Rh in RhSi, and by 6 to 48% for Co in Cu, Rh, Ir, W and Co2Si, whose electronic state seems to switch on the way. A band of 11 images changed it by at most 5% in five crooked jumps, and twice the broadening raised Mo's by 11%. On unrelaxed jumps in PBEsol, a rough second route through the program's own linear response gave the force at the top within about 15% in Cu and Al and 35% in Mo. The single relaxation time is untested, and matters most where electrons and holes nearly cancel.", "lab check": "This method missed its lab check. Against 14 firmly measured effective charges times resistivities, nearly all in noble or simple metals, the main method had the wrong sign in 1 (sodium, whose cold cell distorted), and erred by a factor of 1.7 on average, with a wrong sign counted as tenfold. Against 14 less certain ones it had the wrong sign in 4, and the factor was 3.3. In transition metals its sign was wrong in 3 of 4. Most measurements include the direct force, and laboratories differ severalfold. We found none for Ru, Mo, Rh, Ir, W or a compound.", "host": {"formula": "Al", "structure": "fcc", "space group": "Fm-3m (225)", "a, b and c in r²SCAN, Å": [3.995, 3.995, 3.995]}, "jump": {"sites": "from the Al site to another", "length, Å": 2.83, "in units of a, b and c": [0.0, 0.5, 0.5]}, "result": {"about": "K is the current's work over the whole jump, divided by the jump's length, the charge e and the current density. It's negative where the atom is pushed along the electrons' flow, towards the anode, and K over the metal's resistivity is the wind's part of this jump's effective charge Z*. The field's direct force isn't in it. An element's measured Z* combines all the jumps that carry it through the crystal, and a solute's also has the flow of vacancies around it.", "the wind's coefficient K, in µΩ·cm, for a current along the jump": {"r²SCAN": -1220, "PBEsol": -1237, "RPBE": -1229, "LAK": -1215}, "K with the Fermi level 0.05 eV lower and higher, in r²SCAN": [-1214, -1228], "direction": "As calculated, with the current along the jump, the wind pushes it along the electrons' flow in each method, and their range is 2% of their mean.", "the size of its mean force at 10 MA/cm², in r²SCAN, eV/µm": 1.2, "the highest energy over the start, with no current, eV": {"r²SCAN": 1.69, "PBEsol": 1.61, "RPBE": 1.54}, "rates": {"about": "The common logarithm of (kT/h) exp(−E/kT), per second, for this jump once the vacancy is there, with the highest energy as E. The prefactor is assumed, so it may be a power of ten or two off. In our tests, larger cells changed such barriers by up to 7%, or by up to about 2.5 powers of ten at 105 °C.", "105 °C": {"r²SCAN": -9.6, "PBEsol": -8.6, "RPBE": -7.6}, "400 °C": {"r²SCAN": 0.5, "PBEsol": 1.1, "RPBE": 1.6}}}, "along the path, in r²SCAN": {"the atom's progress along the jump at each image, Å": [-0.05, 0.11, 0.35, 0.7, 1.06, 1.41, 1.76, 2.13, 2.47, 2.72, 2.87], "energy at each image, eV": [0.0, 0.08, 0.34, 0.9, 1.47, 1.69, 1.47, 0.9, 0.34, 0.08, 0.0], "K in each stretch between images, µΩ·cm": [-1169, -1182, -1168, -1182, -1192, -1192, -1182, -1168, -1182, -1169], "its nearest atoms in r²SCAN, Å": {"at the start": ["1 Al at 2.79", "4 Al at 2.80", "6 Al at 2.81"], "at the top": ["4 Al at 2.65", "4 Al at 2.99"]}, "the whole defect's resistivity, µΩ·cm per at.%": {"by our script, with Ziman's formula, along the jump": {"at the start": 9.1, "at the middle image": 7.11}, "at the start, as a mean over directions": {"by that formula": 9.17, "by the program's own solver, in r²SCAN": 8.89}}}, "series": ["The electrons' wind on dissolved Nb in conductors for wiring", "The electrons' wind on atoms that jump 2.83 Å into a vacancy of Al"], "structures, in r²SCAN": {"crystal": {"primitive vectors, Å": [[0.0, 1.9977, 1.9977], [1.9977, 0.0, 1.9977], [1.9977, 1.9977, 0.0]], "atoms, Å": ["Al 0 0 0"], "supercell, in primitive vectors": [[4, 0, 0], [0, 4, 0], [0, 0, 4]]}, "the jump's two sites, Å": [[0.0, 0.0, 0.0], [0.0, 1.9977, 1.9977]], "the atom and its nearest at the start, from its first site": ["Nb 0.002 -0.034 -0.034", "Al 0.002 -2.005 -2.004", "Al 1.996 -1.994 -0.004", "Al 1.995 -0.003 -1.996", "Al -1.995 -1.993 -0.001", "Al -1.997 -0.004 -1.997", "Al -0.002 -1.984 1.984", "Al 0.004 1.984 -1.985", "Al -1.949 1.983 0.046", "Al 1.948 1.99 0.044", "Al 1.95 0.045 1.99", "Al -1.949 0.043 1.988", "Al -0.003 -4.016 0.002", "Al 0.002 0.002 -4.018", "Al -0.003 0.038 3.975", "Al 0.004 3.975 0.038", "Al 4.02 0.001 0.003", "Al -4.017 0.003 0.005"], "the atom and its nearest at the top, from its first site": ["Nb 0 0.999 0.999", "Al 2.222 2.021 -0.02", "Al 2.222 -0.022 2.019", "Al -2.222 -0.023 2.017", "Al -2.222 2.02 -0.021", "Al -0.002 1.928 -1.84", "Al 0.002 0.069 3.838", "Al -0.002 -1.842 1.932", "Al 0.002 3.84 0.066", "Al 1.951 0 -1.906", "Al -1.951 1.998 3.904", "Al -1.955 3.905 1.998", "Al 1.955 -1.908 -0.001", "Al -1.957 -1.911 -0.002", "Al 1.957 3.909 2", "Al -1.966 -0.004 -1.916", "Al 1.966 2.002 3.914", "Al 0 3.993 3.992", "Al 0 -1.995 -1.994"]}, "run_times": ["r²SCAN relaxation of the perfect crystal (1 atoms): 3 s on 8 vCPUs (AMD EPYC).", "r²SCAN relaxations and nudged elastic band in the DFT code (63 atoms): 648 s on 16 vCPUs (Intel Xeon 6975P-C).", "r²SCAN single points along a jump, with their models in local orbitals, in the DFT code (63 atoms): 445 s on 16 vCPUs (AMD EPYC 9R45).", "PBEsol stresses of the perfect crystal, for its volume, in the DFT code (1 atoms): 5 s on 8 vCPUs (AMD EPYC).", "PBEsol single points along a jump, with their models in local orbitals, in the DFT code (63 atoms): 1,330 s on 16 vCPUs (Intel Xeon).", "RPBE stresses of the perfect crystal, for its volume, in the DFT code (1 atoms): 6 s on 8 vCPUs (AMD EPYC).", "RPBE single points along a jump, with their models in local orbitals, in the DFT code (63 atoms): 601 s on 16 vCPUs (Intel Xeon 6975P-C).", "LAK stresses of the perfect crystal, for its volume, in the DFT code (1 atoms): 6 s on 8 vCPUs (AMD EPYC).", "LAK single points along a jump, with their models in local orbitals, in the DFT code (63 atoms): 860 s on 16 vCPUs (AMD EPYC 9755).", "r²SCAN residual resistivity in the DFT code (63 atoms): 118 s on 16 vCPUs (Intel Xeon)."]}